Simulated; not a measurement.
{"formula": "AgTi3S6", "space_group": "P-31c", "property": "surface energy and work function", "of": {"face": "(1 0 -1 0)", "termination": "AgTi2S4, with Ti2S4 at 1.71 Å beneath it as cut"}, "method": {"name": "r²SCAN on a slab", "program": "dft", "known_error": "In our r²SCAN tests, work functions were 0.2 eV too low on average and up to 0.7 (37 faces of 16 crystals), and five elements' mean surface energies within 21% of measurement; compounds' are untested."}, "notes": ["The surface stress is rough: in our test on one face of a metal, it went from 0.8 to 1.9 N/m with the mesh and the thickness.", "The cut breaks 10.5 Ti–S (2.42 to 2.47 Å) and 5.3 Ag–S (2.68 Å) bonds per nm², for the two new faces together.", "The slab is bare and stoichiometric. A learned potential (PET-OMat) chose its cut and starting positions, from which r²SCAN relaxed it. A reconstruction may have been missed, and no other thickness was tried."], "values": {"surface_energy_J_per_m2": 0.6, "work_function_eV": 5.28, "tensile_surface_stress_averaged_over_directions_N_per_m": -0.2, "outer_atoms_move_out_from_slab_middle_A": {"S": 0.27, "Ag": -0.3, "Ti": -0.46}}, "structure": {"cell": {"a": 5.95, "c": 12.784}, "sites": [["Ag", "2c", "1/3", "2/3", 0.25], ["Ti", "2b", 0, 0, 0], ["Ti", "4f", "1/3", "2/3", -0.0017], ["S", "12i", 0.0032, 0.333, 0.6112]], "relaxed_in": "r²SCAN", "starting_structure": "a calculated one from the Open Quantum Materials Database", "slab": {"atoms": 60, "thickness_A": 15.5, "surface_cell": {"a": 5.95, "b": 12.78, "gamma": 90.0}}}, "ground_state": {"method": "r²SCAN", "program": "dft", "energy_above_hull_meV_per_atom": 1, "magnetic_order": "none"}, "run_times": {"this_property": ["The learned potential PET-OMat, first guess at the structure, which DFT may not use (20 atoms): 8 s on 4 vCPUs (Intel Xeon).", "The learned potential PET-OMat, screening and relaxations of candidate slabs, 3 runs (at most 112 atoms): from 85 s (1 face) to 6.8 min (14 faces) on 16 vCPUs, summing to 10 min.", "r²SCAN relaxation in a fixed cell, 4 runs (cell with vacuum): from 20 s (20 atoms, 49 k-points, 5 steps) to 2.9 min (100 atoms, 12 k-points, 6 steps) on 16 vCPUs (AMD EPYC), summing to 6.0 min.", "r²SCAN single point, 8 runs: from 16 s (20 atoms, 600 k-points) to 2.1 min (100 atoms, 24 k-points, cell with vacuum) on 16 vCPUs (AMD EPYC), summing to 9.7 min.", "Together these used 6.9 vCPU-hours.", "These runs were for 4 cuts of its faces together."]}}